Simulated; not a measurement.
{"formula": "Ta2Co2AlSb", "space_group": "I-42d", "property": "Seebeck coefficient against doping and temperature", "of": {"carriers": "electrons"}, "method": {"name": "Boltzmann equation at a constant relaxation time, on r²SCAN's bands with spin–orbit coupling", "program": "The DFT code and BoltzTraP2 26.3.1", "known_error": "In our only tests with gaps over 1 eV in r²SCAN, on three oxides and TiCoSb, whose gaps reach 2.2 eV, it fell short of all 14 measured coefficients, typically by a third."}, "notes": ["BoltzTraP2 interpolated the bands from 115 k-points that symmetry leaves distinct, and misses further points near the edges by about 2 meV.", "In an intermetallic compound of a transition metal, HSE06 can make the gap far too wide.", "Each mass is that of one parabolic band with as many electrons and the same conductivity or Seebeck coefficient. Those are of the electrons alone, and count the undoped crystal's own among them.", "The values without an axis are for grains of all orientations side by side.", "While one sign of carrier conducts, the coefficient depends on how the relaxation time changes with energy, and not on its length. The second set of values has scattering in proportion to the density of states, which in doped crystals missed measurements by more, nearly always falling short, and sometimes had the wrong sign.", "Doping only moves the Fermi level in the static crystal's bands, which is crude at 10²¹ per cm³. Phonon drag and polarons are left out, and whether the crystal can be so doped or so heated isn't calculated.", "The remaining notes are on the crystal's structure and ground state.", "r²SCAN puts the magnetic metals Cr, Fe and Co too low in energy beside many of their compounds, so one that has been made can seem unstable, most of all where that element is among its competing phases.", "In an intermetallic compound, boride, carbide or silicide of a transition metal, the gap in r²SCAN can be too wide as well as too narrow."], "caution": "Some of these results are doubtful; see the notes after them.", "structure": {"cell": {"a": 5.818, "c": 11.63}, "sites": [["Ta", "8c", 0, 0, 0.2434], ["Co", "8d", 0.2466, 0.25, 0.125], ["Al", "4a", 0, 0, 0], ["Sb", "4b", 0, 0, 0.5]], "relaxed_in": "r²SCAN", "starting_structure": "a calculated one from the Open Quantum Materials Database"}, "values": {"net_doping_per_cm3": [1e+18, 1e+19, 1e+20, 1e+21], "seebeck_coefficient_microvolt_per_K": {"300 K": [-582, -385, -201, -71], "600 K": [-691, -494, -300, -136], "900 K": [-527, -555, -363, -184]}, "seebeck_coefficient_with_scattering_by_density_of_states_microvolt_per_K": {"300 K": [-496, -302, -133, -34], "600 K": [-613, -415, -226, -78], "900 K": [-466, -477, -287, -119]}, "seebeck_coefficient_by_axis_microvolt_per_K": {"a": {"300 K": [-580, -384, -202, -77], "600 K": [-697, -500, -307, -145], "900 K": [-510, -564, -373, -194]}, "c": {"300 K": [-585, -387, -200, -59], "600 K": [-679, -481, -286, -114], "900 K": [-568, -535, -341, -160]}}, "conductivity_over_relaxation_time_1e18_per_ohm_m_s": {"300 K": [0.026, 0.26, 2.5, 20], "600 K": [0.022, 0.22, 2.2, 19], "900 K": [0.03, 0.2, 2.0, 18]}, "conductivity_over_relaxation_time_by_axis_1e18_per_ohm_m_s": {"a": {"300 K": [0.026, 0.26, 2.4, 20], "600 K": [0.022, 0.22, 2.2, 20], "900 K": [0.032, 0.21, 2.1, 20]}, "c": {"300 K": [0.027, 0.27, 2.6, 20], "600 K": [0.022, 0.22, 2.1, 17], "900 K": [0.026, 0.18, 1.8, 15]}}, "undoped_seebeck_coefficient_microvolt_per_K": {"600 K": -68, "900 K": -176}, "undoped_seebeck_coefficient_with_scattering_by_density_of_states_microvolt_per_K": {"600 K": 77, "900 K": -159}, "undoped_seebeck_coefficient_by_axis_microvolt_per_K": {"a": {"600 K": 33, "900 K": -131}, "c": {"600 K": -349, "900 K": -301}}, "undoped_conductivity_over_relaxation_time_1e18_per_ohm_m_s": {"600 K": 0.00032, "900 K": 0.02}, "undoped_conductivity_over_relaxation_time_by_axis_1e18_per_ohm_m_s": {"a": {"600 K": 0.00035, "900 K": 0.022}, "c": {"600 K": 0.00026, "900 K": 0.016}}, "undoped_carriers_of_each_sign_per_cm3": {"600 K": 7800000000000000.0, "900 K": 6.4e+17}, "fermi_level_above_the_conduction_band_bottom_eV": {"300 K": [-0.1, -0.04, 0.03, 0.15], "600 K": [-0.28, -0.16, -0.03, 0.13], "900 K": [-0.46, -0.3, -0.11, 0.1]}, "conductivity_mass_in_electron_masses": {"300 K": [1.1, 1.1, 1.1, 1.4], "600 K": [1.3, 1.3, 1.3, 1.5], "900 K": [1.4, 1.4, 1.4, 1.5]}, "seebeck_mass_in_electron_masses": {"300 K": [2.0, 2.0, 2.1, 2.4], "600 K": [2.3, 2.3, 2.4, 2.6], "900 K": [2.6, 2.6, 2.6, 2.8]}, "highest_power_factor_over_relaxation_time_1e10_W_per_m_K2_s": {"300 K": 12, "600 K": 35, "900 K": 62}, "doping_at_that_power_factor_per_cm3": {"300 K": 4e+20, "600 K": 1e+21, "900 K": 1e+21}, "seebeck_coefficient_at_that_power_factor_microvolt_per_K": {"300 K": -120, "600 K": -136, "900 K": -184}, "gap_of_these_bands_eV": 1.05}, "ground_state": {"method": "r²SCAN", "program": "dft", "energy_above_hull_meV_per_atom": 51, "magnetic_order": "none"}, "notes_on_the_results": {"notes": ["The undoped crystal's own electrons and holes change the coefficient by 10 μV/K or more up to 10¹⁸ per cm³ at 900 K, and the second set's often at heavier doping and lower temperature too. Those values hang on the gap, and on giving electrons and holes the same relaxation time. HSE06 gives these bands a gap of 1.31 eV.", "The bands have a gap of 1.05 eV, against a gap of 1.11 eV without spin–orbit coupling.", "Within 0.3 eV of their bottom, the conduction bands have minima at Γ (one valley), at the zone-boundary point k = (0, 0, 1) (one valley, shared by 2 bands, 0.01 eV higher), at the zone-boundary point k = (0, 0, 1) (one valley, shared by 2 bands, 0.24 eV higher) and at Γ (one valley, 0.25 eV higher). Here k is in the reciprocal axes of the conventional cell. Valleys with a barrier of under 15 meV between them count as one.", "The undoped values hang on the gap, and the coefficient above all on the assumption that electrons and holes have the same relaxation time. At 600 K the two sets disagree even in its sign, so the bands alone don't settle it. At 600 K they hold only for a perfect crystal, since a real one's defects can outnumber so few carriers. At 300 K the gap is too wide for the sums to give them.", "The highest power factor is sought among the dopings of 10¹⁷ to 10²¹ per cm³ that give the coefficient the carriers' own sign, and leave the Fermi level within 0.5 eV of the gap. At 600 and 900 K it is still rising at one of those limits."]}, "run_times": {"this_property": ["r²SCAN+SOC single point with band energies, 3 runs (12 atoms, 75 k-points): from 26 s (bands at 27 k-points) to 1.8 min (bands at 89 k-points) on 16 vCPUs (Intel Xeon), summing to 2.9 min.", "BoltzTraP2, band interpolation and Boltzmann transport (12 atoms, 32 bands, 115 irreducible k-points): 10 s on 4 vCPUs (Intel Xeon).", "BoltzTraP2, band interpolation and search for valleys (12 atoms, 32 bands, 115 irreducible k-points): 4 s on 4 vCPUs (AMD EPYC).", "Together these used 47 vCPU-minutes."]}}